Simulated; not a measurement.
{"formula": "AgCuSc2O4", "space_group": "P-6m2", "property": "piezoelectric response", "method": {"name": "r²SCAN, from the Berry phases and stresses of strained cells, the Born charges and the vibrations at Γ, at 0 K", "program": "dft", "known_error": "In our tests of r²SCAN on three crystals like wurtzite, d₃₃ was 2 to 20% from the measured one, and a soft crystal's coefficients, or those whose electrons' and atoms' parts largely cancel, can be much further off."}, "notes": ["The coefficients are the independent ones of one domain, in Voigt's notation, with x along a and y in the plane of a and b. e is for a held strain, and d for a free crystal. Both change sign in the inverted crystal.", "The remaining notes are on the crystal's structure and ground state.", "r²SCAN binds monovalent Cu in oxides too weakly against divalent Cu and the metal, by about 0.1 eV for each Cu atom in our test against measurement. So it makes Cu₂O unstable against CuO and Cu, though the real one is stable.", "r²SCAN puts Cu's and Ag's filled d levels too high, so such a compound's gap is typically 0.8 to 1.5 eV too narrow, and can close."], "caution": "Some of these results are doubtful; see the notes after them.", "structure": {"cell": {"a": 3.21, "c": 11.877}, "sites": [["Ag", "1a", 0, 0, 0], ["Cu", "1d", "1/3", "2/3", 0.5], ["Sc", "2i", "2/3", "1/3", 0.2608], ["O", "2g", 0, 0, 0.1748], ["O", "2h", "1/3", "2/3", 0.3467]], "relaxed_in": "r²SCAN", "starting_structure": "a calculated one from the Open Quantum Materials Database"}, "values": {"largest_longitudinal_e_C_per_m2": 0.03, "largest_longitudinal_d_pC_per_N": 0.2, "largest_shear_d_pC_per_N": 0.3, "size_of_hydrostatic_d_pC_per_N": 0.0, "largest_longitudinal_g_mV_m_per_N": 1.4, "largest_thickness_coupling_k2_percent": 0.0, "largest_shear_thickness_coupling_k2_percent": 0.0, "largest_clamped_film_e31f_C_per_m2": 0.03, "largest_harvesting_figure_GPa": 0.01, "e_C_per_m2": {"e22": -0.03}, "d_pC_per_N": {"d22": -0.2}, "elastic_constants_GPa": {"C11": 221, "C12": 70.6, "C13": 94.3, "C33": 373, "C44": 14.1}}, "ground_state": {"method": "r²SCAN", "program": "dft", "energy_above_hull_meV_per_atom": 59, "magnetic_order": "none"}, "notes_on_the_results": {"notes": ["The longitudinal e is largest in size along the lattice's [1 −1 0], at −0.03 C/m². Of that, 0.00 comes from the electrons with the atoms held, and −0.03 from the atoms' shifts.", "A plate's most nearly longitudinal thickness vibration has a coupling k² of under 0.1%, however the plate is cut. A shear thickness vibration's k² is under 0.1% in any cut.", "In a film that its substrate holds in the plane, the transverse coefficient e₃₁,f, which is the charge on its faces for a stretch in the plane, is up to 0.03 C/m² in size, with the film's normal along the lattice's [1 −1 0]. The harvesting figure e₃₁,f²/ε is under 0.1 GPa.", "In size, the largest longitudinal d is 0.2 pC/N, along the lattice's [1 −1 0]. The largest voltage coefficient g of a plate with electrodes on its faces, which is d over the free crystal's permittivity, both along its normal, is 1.4 mV m/N, along the lattice's [1 −1 0]. The largest shear coefficient of any cut is 0.3 pC/N in size, with the field along a, and the shear in a plane that contains the field. The crystal isn't polar, so an equal pressure on all sides gives no polarisation.", "No total e here reaches 0.1 C/m², and two programs' values can differ by 0.02 C/m², so e and the figures that follow from it are rough."]}, "run_times": {"this_property": ["r²SCAN DFPT Γ-point phonons, permittivity and Born charges with their ground state (8 atoms, 243 k-points, further k-points of its own for the field's response): 20 s on 16 vCPUs (AMD EPYC).", "r²SCAN single point with Berry-phase polarisation, 5 runs (8 atoms, 192 k-points): 6 to 18 s each on 4 vCPUs (AMD EPYC), summing to 48 s.", "Together these used 8.5 vCPU-minutes."]}}